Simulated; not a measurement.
{"formula": "Ag2MnGeSe4", "space_group": "Pmn2_1", "property": "altermagnetism and spin splitting", "method": {"name": "r²SCAN+rVV10", "program": "dft", "known_error": "Its classing of a given order agreed with a second analysis for all 137 antiferromagnets in our tests, so it is as sure as the calculated order and structure."}, "notes": ["In the calculated order, spins are opposed in half of the Mn–Mn pairs at 5.70 Å and in all at 6.85 Å. The real crystal's pattern can be another.", "The remaining notes are on the crystal's structure and ground state.", "Without a U, the gap in r²SCAN+rVV10 of a compound with moments on an open d shell can be several times too narrow.", "r²SCAN+rVV10 can choose the wrong magnetic order, or give one to a crystal that really has none."], "structure": {"cell": {"a": 7.997, "b": 7.3, "c": 6.848}, "sites": [["Ag", "4b", 0.2604, 0.1837, 0], ["Mn", "2a", 0, 0.6494, 0.0327], ["Ge", "2a", 0, 0.3285, 0.5226], ["Se", "2a", 0, 0.3347, 0.1767], ["Se", "2a", 0, 0.6238, 0.6628], ["Se", "4b", 0.2417, 0.1625, 0.6229]], "relaxed_in": "r²SCAN+rVV10", "starting_structure": "a calculated one from the Materials Project"}, "values": {"is_altermagnet": false, "largest_spin_moment_within_a_sphere_μB": 4.24, "best_other_order_less_best_altermagnet_meV_per_magnetic_atom": -5.5}, "ground_state": {"method": "r²SCAN+rVV10", "program": "dft", "energy_above_hull_meV_per_atom": 21, "magnetic_order": "antiferromagnetic"}, "notes_on_the_results": {"notes": ["It isn't an altermagnet, since a translation takes one spin's atoms to the other's, which makes the two spins' bands the same at every k-point. Of the orders that were searched, the best altermagnet lies 5.5 meV per Mn higher. That compares the best order of each sort on the structure and k-points of the search's rougher runs, and so leaves out what each gains by relaxing."]}}